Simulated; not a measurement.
{"defect": "interstitial O", "place": "6.2 Å into the amorphous In₃GaZn₂O₈ from interface 2, amorphous In₃GaZn₂O₈ over amorphous Al₂O₃", "stack": "amorphous Al₂O₃ on amorphous In₃GaZn₂O₈", "series": ["interstitial O in a stack of amorphous Al₂O₃ on amorphous In₃GaZn₂O₈, by its depth at interface 2, amorphous In₃GaZn₂O₈ over amorphous Al₂O₃", "interstitial O beside site 75 in a stack of amorphous Al₂O₃ on amorphous InGaZnO₄, and in stacks made from the same glass, by the channel's share of In among In and Ga"], "model": "The clean cell has 270 atoms and is 11.0 × 11.0 Å in the plane. It repeats 15 Å of amorphous In₃GaZn₂O₈ and 12 Å of amorphous Al₂O₃, with no vacuum. The periodic stack has 15 Å of amorphous In₃GaZn₂O₈ and 12 Å of amorphous Al₂O₃, with two abrupt interfaces and no hydrogen. Both glasses were melted and quenched together, with walls to keep their cations from mixing, on the learned potential NEP89, and then annealed on the learned potential PET-MAD, while a restraint kept the layers from polarising along the normal. This one was chosen from 8 that r²SCAN relaxed, by their energies, gaps, built-in fields and odd coordinations. It was quenched as InGaZnO₄, and In then replaced half of the Ga, evenly in depth and on the sites with more neighbours. r²SCAN aged it by keeping whichever of 882 local disturbances lowered it, and relaxed its atoms and its period at a fixed area. The glass rearranged on that replacement, with atoms moving by up to 2.1 Å, so a site may have other neighbours than in the InGaZnO₄ stack. It is one model of many possible local structures.", "method": "Plane-wave PAW DFT in our DFT code, with waves that fade out about a cutoff of 510 eV and end at 561, the one k-point (¼, ¼, ¼) and 0.01 eV of Gaussian smearing. The meta-GGA r²SCAN and the screened hybrid HSE06 each relaxed all the atoms, at a fixed lattice. The learned potential PET-MAD, which knows no charge, relaxed 120 starts near this site and proposed 32 forms. Rough neutral single points, and then the relaxed states' orbitals, suggested which charges could be stable with the Fermi level between about -0.3 and 2.5 eV on HSE06's scale below. No charge past ±4 was tried, nor past ±2 in a cell that differs from the clean one only by an O atom or an added H. r²SCAN relaxed the likeliest forms, and some that were built by rule, with the charge +2, +1, 0, −1 or −2. In each charge that it held, it also relaxed any new form among the lowest two that another learned potential found from those forms and 32 or more distortions. That search had two rounds, whose starts and forms are counted together, repeats included. The second had more and other distortions, and handed up to twice as many forms to r²SCAN. HSE06 relaxed the lowest of them and further starts, with the charge +2, +1, 0, −1 or −2. Each charge's lowest state was then solved again, in every functional, with a free spin and a search for lower electronic states. A charge counts only if it stays at the defect. Its periodic images are removed by this study's own solution of Komsa and Pasquarello's model, with a Gaussian charge and a fitted dipole between layers of calculated permittivity, lined up at the far atoms. As a check, HSE06 relaxed each state again in a cell of twice the area, without that search. A layer's band edges are calculated apart, in the same functional on a k-mesh, and lined up by the potential at its inner atoms. They are the bulk material's, and lack a thin layer's confinement, though a monolayer's are those of the lone sheet. A crystal's have r²SCAN's shift from spin–orbit coupling, which nothing else has, and a glass's lie in the tails of its bands. No energy has vibrations or temperature.", "known_errors": "Against 10 measured levels of dangling bonds at Si and SiC under SiO₂, HSE06 was 0.58 eV off on average (28% of the gap). That failed our check, as it did no better between like cases than predicting no change. On Si its +1/0 levels were on average 0.31 eV too low (28%), and its 0/−1 levels 0.13 eV too high (12%). On SiC those of a C adatom over a second-layer C, which may not be the measured centre, were 2.01 eV too high (62%). Against 46 measured levels of main-group defects in bulk crystals, placed in the middle of such stacks' channels, HSE06 gave a value for 43, and was 0.13 eV off on average (7% of the gap). That missed our marks, but beat predicting no change between like cases. Against 24 measured levels of transition metals placed likewise, HSE06 was 0.18 eV off on average (13% of the gap). That passed our check. Against 9 measured levels in insulators, which are less surely assigned, HSE06 gave a value for 7, and was 0.54 eV off on average (8% of the insulator's calculated gap), mostly too low. That missed our marks, but beat predicting no change between like cases. Against 36 measured valence offsets at insulators, HSE06 was 0.73 eV off on average (36% of their size), mostly too low. That missed our marks, but beat predicting no change between like cases. HSE06's isotropic hyperfine couplings were a median of 22% from 9 measured ones. That missed our marks, but beat predicting no change between like cases. A 4×4 k-mesh moved r²SCAN's formation energies of seven defects by up to 0.03 eV (about 1%) in a stack on Si that is 12 Å wide, and a Si vacancy's by 0.18 eV (about 5%) in one of 11 Å. The search for forms had one round unless the method says two, and it can miss a lower one, above all in a glass. After one round, a harder search put some charge over 0.1 eV lower in r²SCAN in 18 of 70 random defects, by 0.55 eV on average (19% of those formation energies) and up to 1.3. After two, a third round did so in 8 of 50 others, by 0.47 eV on average (23% of those formation energies) and up to 1.0. A state with fewer than two unpaired electrons had our DFT code's light search for lower electronic states, and its standard one lowered none of 180 such states. In 139 defects, VASP's r²SCAN levels on the same structures differed by 0.02 eV on average (0.8% of the first layer's HSE06 gap).", "notes": ["In HSE06's charge −1 and −2 the added atom has displaced one of the stack's own, which leaves O127 as the interstitial. ", "A cell of twice the area moves HSE06's energy of charge −2 by +0.17 eV, so the values aren't converged to better than that.", "In HSE06's charge +2 the atoms that have moved or rebonded reach nearly or right across the cell, so that form may need its own periodic images. A cell of twice the area gave no check of it.", "A level within about 1 eV of an edge of amorphous In₃GaZn₂O₈ may be that of a carrier which the glass traps by itself, beside the defect.", "In charge −1 it lies 6.4 Å into the amorphous In₃GaZn₂O₈ from interface 1, amorphous In₃GaZn₂O₈ under amorphous Al₂O₃.", "In charge −2 it lies 6.4 Å into the amorphous In₃GaZn₂O₈ from interface 1, amorphous In₃GaZn₂O₈ under amorphous Al₂O₃."], "conventions": "Edges, levels and orbitals count from each functional's own valence edge of amorphous In₃GaZn₂O₈, where that layer comes nearest to the defect. A formation energy has the Fermi level there, and exchanges atoms with O₂ molecules. Atoms keep their numbers in the clean stack. The near atoms' places count from the defect's centre, with z across the layers. Each is at its periodic image nearest that, so a bond may cross the cell's edge. An IAO charge is an atom's charge in our DFT code's intrinsic atomic orbitals. A distortion includes any shift of whole layers against each other, which so small a cell can exaggerate.", "band_edges_eV": {"HSE06": {"amorphous In₃GaZn₂O₈": {"valence": 0.0, "conduction": 2.26}, "amorphous Al₂O₃": {"valence": -0.47, "conduction": 4.97}}, "HISS": {"amorphous In₃GaZn₂O₈": {"valence": 0.0, "conduction": 3.19}, "amorphous Al₂O₃": {"valence": -0.56, "conduction": 5.95}}, "TASK": {"amorphous In₃GaZn₂O₈": {"valence": 0.0, "conduction": 2.07}, "amorphous Al₂O₃": {"valence": -0.6, "conduction": 5.52}}, "r²SCAN": {"amorphous In₃GaZn₂O₈": {"valence": 0.0, "conduction": 1.18}, "amorphous Al₂O₃": {"valence": -0.49, "conduction": 3.89}}}, "lowest held charges as the Fermi level rises through the gap of amorphous In₃GaZn₂O₈": {"HSE06": ["+2", "0", "−2"], "HISS": ["+2", "+1", "0", "−2"], "TASK": ["+1", "0", "−2"], "r²SCAN": ["+1", "0", "−2"]}, "charge_transition_levels": [{"charges": "+2/+1", "eV": {"HSE06": 1.1, "HISS": 1.5, "TASK": -0.25, "r²SCAN": -0.04}, "against amorphous In₃GaZn₂O₈": {"in the gap": ["HSE06", "HISS"], "under the valence edge": ["TASK", "r²SCAN"]}, "in_HSE06": {"both_charges_can_be_the_lowest": false, "mass_weighted_distortion_angstrom_root_u": 10.6, "note": "The two charges differ in their bonds, so the distortion and any relaxation energy include that rebonding, which may have a barrier.", "from the edges of amorphous In₃GaZn₂O₈, eV": {"over_valence": 1.1, "under_conduction": 1.16}, "from the edges of amorphous Al₂O₃, eV": {"over_valence": 1.57, "under_conduction": 3.87}}}, {"charges": "+2/0", "eV": {"HSE06": 1.07, "HISS": 1.52, "TASK": -0.11, "r²SCAN": 0.13}, "against amorphous In₃GaZn₂O₈": {"in the gap": ["HSE06", "HISS", "r²SCAN"], "under the valence edge": ["TASK"]}, "in_HSE06": {"both_charges_can_be_the_lowest": true, "mass_weighted_distortion_angstrom_root_u": 14.1, "note": "The two charges differ in their bonds, so the distortion and any relaxation energy include that rebonding, which may have a barrier.", "from the edges of amorphous In₃GaZn₂O₈, eV": {"over_valence": 1.07, "under_conduction": 1.19}, "from the edges of amorphous Al₂O₃, eV": {"over_valence": 1.54, "under_conduction": 3.9}}}, {"charges": "+1/0", "eV": {"HSE06": 1.04, "HISS": 1.54, "TASK": 0.02, "r²SCAN": 0.3}, "against amorphous In₃GaZn₂O₈": {"in the gap": ["HSE06", "HISS", "TASK", "r²SCAN"]}, "in_HSE06": {"both_charges_can_be_the_lowest": false, "mass_weighted_distortion_angstrom_root_u": 7.7, "note": "The two charges differ in their bonds, so the distortion and any relaxation energy include that rebonding, which may have a barrier.", "from the edges of amorphous In₃GaZn₂O₈, eV": {"over_valence": 1.04, "under_conduction": 1.23}, "from the edges of amorphous Al₂O₃, eV": {"over_valence": 1.5, "under_conduction": 3.94}, "at the fixed atoms of charge +1": {"vertical_level_eV": 2.45, "relaxation_energy_eV": 1.41}, "at the fixed atoms of charge 0": {"vertical_level_eV": -0.1, "relaxation_energy_eV": 1.13}, "eV in a cell of twice the area": 1.0}}, {"charges": "0/−1", "eV": {"HSE06": 2.02, "HISS": 2.54, "TASK": 0.71, "r²SCAN": 0.8}, "against amorphous In₃GaZn₂O₈": {"in the gap": ["HSE06", "HISS", "TASK", "r²SCAN"]}, "in_HSE06": {"both_charges_can_be_the_lowest": false, "mass_weighted_distortion_angstrom_root_u": 15.0, "note": "The two charges differ in their bonds, so the distortion and any relaxation energy include that rebonding, which may have a barrier.", "from the edges of amorphous In₃GaZn₂O₈, eV": {"over_valence": 2.02, "under_conduction": 0.25}, "from the edges of amorphous Al₂O₃, eV": {"over_valence": 2.48, "under_conduction": 2.95}, "eV in a cell of twice the area": 2.14}}, {"charges": "0/−2", "eV": {"HSE06": 1.7, "HISS": 2.24, "TASK": 0.61, "r²SCAN": 0.73}, "against amorphous In₃GaZn₂O₈": {"in the gap": ["HSE06", "HISS", "TASK", "r²SCAN"]}, "in_HSE06": {"both_charges_can_be_the_lowest": true, "mass_weighted_distortion_angstrom_root_u": 14.5, "note": "The two charges differ in their bonds, so the distortion and any relaxation energy include that rebonding, which may have a barrier.", "from the edges of amorphous In₃GaZn₂O₈, eV": {"over_valence": 1.7, "under_conduction": 0.56}, "from the edges of amorphous Al₂O₃, eV": {"over_valence": 2.17, "under_conduction": 3.27}, "eV in a cell of twice the area": 1.78}}, {"charges": "−1/−2", "eV": {"HSE06": 1.39, "HISS": 1.94, "TASK": 0.51, "r²SCAN": 0.66}, "against amorphous In₃GaZn₂O₈": {"in the gap": ["HSE06", "HISS", "TASK", "r²SCAN"]}, "in_HSE06": {"both_charges_can_be_the_lowest": false, "note": "The two charges differ in their bonds, so the distortion and any relaxation energy include that rebonding, which may have a barrier.", "from the edges of amorphous In₃GaZn₂O₈, eV": {"over_valence": 1.39, "under_conduction": 0.87}, "from the edges of amorphous Al₂O₃, eV": {"over_valence": 1.86, "under_conduction": 3.58}, "at the fixed atoms of charge −1": {"vertical_level_eV": 2.8, "relaxation_energy_eV": 1.41}, "at the fixed atoms of charge −2": {"vertical_level_eV": 0.26, "relaxation_energy_eV": 1.13}, "eV in a cell of twice the area": 1.41}}], "U = E(q+1) + E(q−1) − 2E(q), in eV, by q": {"+1": {"HSE06": -0.07, "HISS": 0.04, "TASK": 0.27, "r²SCAN": 0.33}, "0": {"HSE06": 0.98, "HISS": 1.0, "TASK": 0.69, "r²SCAN": 0.51}, "−1": {"HSE06": -0.63, "HISS": -0.6, "TASK": -0.21, "r²SCAN": -0.14}}, "charge_states": [{"charge": "+2", "formation_energy_eV": {"HSE06": -1.55, "HISS": -2.57, "r²SCAN": 0.19}, "in_HSE06": {"net_spin_moment_mu_B": 0, "atoms": [{"atom": "O271", "bonds_angstrom": {"O242": 1.415, "O127": 1.431, "In33": 2.447}, "bond_angles_degrees": [106.6, 111.2, 116.1], "iao_charge": -0.02}, {"atom": "In4", "bonds_angstrom": {"O198": 2.093, "O247": 2.095, "O87": 2.148, "O232": 2.202, "O227": 2.206}, "iao_charge": 1.16, "iao_charge_in_the_clean_stack": 1.15}, {"atom": "O127", "bonds_angstrom": {"O271": 1.431, "Zn54": 1.986, "In30": 2.234}, "bond_angles_degrees": [96.3, 108.5, 154.9], "iao_charge": -0.53, "iao_charge_in_the_clean_stack": -0.99}, {"atom": "In21", "bonds_angstrom": {"O110": 2.073, "O237": 2.123, "O203": 2.167, "O265": 2.205, "O72": 2.304}, "iao_charge": 1.23, "iao_charge_in_the_clean_stack": 1.2}, {"atom": "O67", "bonds_angstrom": {"Ga20": 2.018, "Zn48": 2.142, "In34": 2.228, "In33": 2.297}, "bond_angles_degrees": [85.2, 85.9, 93.8, 96.8, 113.7, 148.8], "iao_charge": -0.89, "iao_charge_in_the_clean_stack": -0.84}, {"atom": "In26", "bonds_angstrom": {"O93": 2.072, "O80": 2.108, "O69": 2.13, "O76": 2.232, "O214": 2.304, "O87": 2.328}, "iao_charge": 1.24, "iao_charge_in_the_clean_stack": 1.22}, {"atom": "O198", "bonds_angstrom": {"Zn51": 1.99, "Ga16": 2.09, "In4": 2.093, "In27": 2.231}, "bond_angles_degrees": [91.0, 93.0, 98.8, 102.2, 113.8, 145.5], "iao_charge": -0.93, "iao_charge_in_the_clean_stack": -0.96}, {"atom": "In33", "bonds_angstrom": {"O237": 2.039, "O243": 2.087, "O247": 2.093, "O75": 2.263, "O67": 2.297, "O271": 2.447}, "iao_charge": 1.13, "iao_charge_in_the_clean_stack": 1.14}], "new_bonds_angstrom": {"Ga16–O198": 2.09, "In26–O214": 2.3, "In30–O127": 2.23, "In33–O271": 2.45, "In37–O64": 2.38, "Zn48–O67": 2.14, "Zn54–O227": 2.08, "Zn58–O121": 2.13, "O127–O271": 1.43, "O242–O271": 1.41}, "broken_bonds_angstrom": {"In4–O127": 3.54, "In21–O67": 2.71, "In26–O198": 3.46, "In33–O127": 3.25, "In35–O256": 2.59, "In37–O242": 2.51, "Zn54–O237": 2.83, "Zn58–O227": 3.38, "O97–Al187": 2.34}, "largest_move_of_a_host_atom_angstrom": {"within 5 Å": 1.44, "beyond": 0.38}, "included_correction_for_periodic_images_eV": 0.21, "near_atoms_angstrom": {"O271": [-0.26, -0.61, 0.54], "O127": [0.4, 0.18, 1.53], "In4": [0.67, -0.23, -1.98], "O242": [-0.41, -1.91, 1.08], "Zn54": [0.86, 1.94, 0.73], "O227": [2.02, 0.89, -0.63], "In33": [-2.32, 0.47, -0.22], "O247": [-1.42, -0.18, -1.99], "O232": [1.77, -1.95, -1.15], "O237": [-1.91, 1.78, 1.29], "In23": [3.02, -0.7, 0.22], "O265": [-0.13, 3.27, -0.34], "Zn57": [1.19, -3.06, 0.39], "O87": [0.62, 1.78, -2.73], "O140": [2.16, -1.99, 1.7], "O75": [-2.97, -1.56, 0.54], "In30": [0.47, -1.41, 3.1], "O67": [-2.5, 2.37, -1.51], "Ga20": [-0.73, 3.07, -2.16], "O198": [1.44, -1.17, -3.68], "In21": [-1.98, 3.82, 0.71], "Zn48": [-2.57, 1.28, -3.35], "O243": [-4.38, 0.43, -0.6], "Ga16": [2.37, -2.8, -2.76], "O76": [-1.45, 3.03, -3.88], "Zn51": [0.15, -2.38, -4.59], "O72": [-0.76, 4.47, 2.55], "In26": [-0.03, 1.68, -4.96], "O93": [-1.8, 0.59, -4.97], "In34": [-4.73, 2.38, -1.65], "O110": [-3.73, 4.22, 1.75], "O203": [-2.08, 5.49, -0.67], "O80": [1.42, 3.21, -5.03], "In27": [2.67, -0.91, -5.53], "O69": [0.98, 0.26, -6.18], "O214": [-0.66, 3.2, -6.58]}}, "higher_forms_without_the_electronic_search": {"r²SCAN": [{"eV_higher": 0.23, "net_spin_moment_mu_B": 0, "new_bonds_angstrom": {"Ga16–O198": 2.15, "In26–O214": 2.31, "In33–O271": 2.37, "In34–O256": 2.48, "O127–O271": 1.49, "O242–O271": 1.44}, "broken_bonds_angstrom": {"In26–O198": 3.37, "In33–O127": 3.05, "O97–Al187": 2.53, "Al165–O222": 2.73}}, {"eV_higher": 0.4, "net_spin_moment_mu_B": 0, "new_bonds_angstrom": {"Ga16–O198": 2.16, "In23–O127": 2.44, "In26–O214": 2.33, "In30–O271": 2.36, "In34–O256": 2.48, "O127–O271": 1.52, "O242–O271": 1.4}, "broken_bonds_angstrom": {"In26–O198": 3.34, "In30–O242": 2.86, "In33–O127": 3.09, "O97–Al187": 2.51, "Al165–O222": 2.67}}, {"eV_higher": 0.56, "net_spin_moment_mu_B": 0, "new_bonds_angstrom": {"In4–O271": 2.23, "In33–O271": 2.3, "O127–O271": 1.41}, "broken_bonds_angstrom": {"In4–O127": 3.1, "In33–O127": 3.34}}]}}, {"charge": "+1", "formation_energy_eV": {"HSE06": -0.44, "HISS": -1.07, "r²SCAN": 0.16}, "in_HSE06": {"net_spin_moment_mu_B": 1, "atoms": [{"atom": "O271", "bonds_angstrom": {"O127": 1.442, "In4": 2.199, "In33": 2.239}, "bond_angles_degrees": [101.8, 117.5, 124.8], "iao_charge": -0.43}, {"atom": "O242", "bonds_angstrom": {"Zn57": 1.987, "In30": 2.2, "In37": 2.201}, "bond_angles_degrees": [98.1, 102.8, 156.0], "iao_charge": -0.57, "iao_charge_in_the_clean_stack": -1.01}, {"atom": "In4", "bonds_angstrom": {"O198": 2.097, "O87": 2.167, "O271": 2.199, "O247": 2.207, "O227": 2.212, "O232": 2.256}, "iao_charge": 1.16, "iao_charge_in_the_clean_stack": 1.15}, {"atom": "O127", "bonds_angstrom": {"O271": 1.442, "Zn54": 1.948, "In30": 2.422, "In23": 2.482}, "bond_angles_degrees": [97.8, 99.0, 100.8, 102.5, 124.6, 126.9], "iao_charge": -0.54, "iao_charge_in_the_clean_stack": -0.99}, {"atom": "In26", "bonds_angstrom": {"O93": 2.056, "O80": 2.088, "O69": 2.135, "O76": 2.263, "O214": 2.337, "O87": 2.362}, "iao_charge": 1.23, "iao_charge_in_the_clean_stack": 1.22}, {"atom": "O198", "bonds_angstrom": {"Zn51": 1.967, "In4": 2.097, "Ga16": 2.18, "In27": 2.206}, "bond_angles_degrees": [90.3, 94.5, 97.8, 100.7, 115.4, 144.5], "iao_charge": -0.95, "iao_charge_in_the_clean_stack": -0.96}, {"atom": "In33", "bonds_angstrom": {"O243": 2.105, "O247": 2.134, "O237": 2.142, "O271": 2.239, "O75": 2.261, "O67": 2.335}, "iao_charge": 1.15, "iao_charge_in_the_clean_stack": 1.14}], "new_bonds_angstrom": {"In4–O271": 2.2, "Ga16–O198": 2.18, "In23–O127": 2.48, "In26–O214": 2.34, "In30–O127": 2.42, "In33–O271": 2.24, "In37–O64": 2.48, "O127–O271": 1.44}, "broken_bonds_angstrom": {"In4–O127": 3.14, "In26–O198": 3.39, "In33–O127": 3.28}, "largest_move_of_a_host_atom_angstrom": {"within 5 Å": 1.2, "beyond": 0.33}, "hirshfeld_spins": {"O242": 0.8}, "hyperfine_couplings_MHz": [{"atom": "O242", "isotope": "O-17", "isotropic": -55.5, "principal_values": [-313.5, 72.3, 74.7]}, {"atom": "O271", "isotope": "O-17", "isotropic": -36.5, "principal_values": [-71.8, -18.9, -18.8]}, {"atom": "In37", "isotope": "In-115", "isotropic": -64.5, "principal_values": [-68.8, -62.6, -62.1]}, {"atom": "O218", "isotope": "O-17", "isotropic": -9.9, "principal_values": [-25.1, -2.3, -2.2]}], "localised_orbitals": [{"eV": 2.13, "spin": "down", "filling": 0.0, "share_on_the_near_atoms": 0.88, "largest_shares": {"O242": 0.73}}], "included_correction_for_periodic_images_eV": 0.05, "near_atoms_angstrom": {"O271": [-0.06, -0.21, 0.1], "O127": [0.83, 0.26, 1.13], "In4": [0.7, -0.24, -1.96], "In33": [-2.16, 0.48, -0.19], "Zn54": [0.37, 2.15, 1.17], "O247": [-1.5, -0.09, -2.14], "O242": [-0.45, -2.39, 1.21], "O237": [-1.64, 1.83, 1.39], "O232": [1.83, -2.02, -1.18], "O227": [2.62, 0.64, -1.29], "In23": [2.97, -0.65, 0.25], "In30": [0.5, -1.35, 2.9], "O87": [0.61, 1.82, -2.66], "Zn57": [1.2, -3.06, 0.33], "O75": [-2.9, -1.53, 0.52], "O265": [-0.13, 3.37, -0.31], "O140": [2.18, -2.02, 1.69], "O67": [-2.47, 2.53, -1.28], "In37": [-2.05, -3.49, 0.16], "O198": [1.4, -1.17, -3.71], "O243": [-4.24, 0.48, -0.55], "Ga16": [2.38, -2.87, -2.76], "O76": [-1.49, 2.96, -3.83], "Zn51": [0.13, -2.38, -4.59], "In26": [0.0, 1.66, -4.94], "O93": [-1.76, 0.61, -5.12], "O80": [1.4, 3.21, -5.02], "In27": [2.66, -0.91, -5.5], "O69": [1.0, 0.27, -6.2], "O214": [-0.67, 3.19, -6.57]}}, "change of HSE06's formation energy in a cell of twice the area, eV": 0.06, "higher_forms_without_the_electronic_search": {"r²SCAN": [{"eV_higher": 0.08, "net_spin_moment_mu_B": 1, "new_bonds_angstrom": {"In4–O271": 2.22, "In23–O127": 2.48, "In30–O127": 2.49, "In33–O271": 2.28, "O127–O271": 1.45}, "broken_bonds_angstrom": {"In4–O127": 3.13, "In33–O127": 3.33}}, {"eV_higher": 0.18, "net_spin_moment_mu_B": 1, "new_bonds_angstrom": {"In4–O271": 2.32, "Ga16–O198": 2.11, "In26–O214": 2.34, "In30–O127": 2.25, "In33–O271": 2.2, "Zn54–O227": 2.06, "Zn58–O121": 2.16, "O127–O271": 1.44}, "broken_bonds_angstrom": {"In4–O127": 3.35, "In26–O198": 3.37, "In33–O127": 3.09, "Zn54–O237": 3.09, "Zn58–O227": 3.2, "O97–Al187": 2.37}}, {"eV_higher": 0.33, "net_spin_moment_mu_B": 1, "new_bonds_angstrom": {"In30–O271": 2.4, "In33–O271": 2.32, "O127–O271": 1.44}, "broken_bonds_angstrom": {"In33–O127": 2.96, "O97–Al187": 2.43, "Al165–O222": 2.62}}, {"eV_higher": 0.39, "net_spin_moment_mu_B": 1, "new_bonds_angstrom": {"Ga16–O198": 2.18, "In23–O127": 2.18, "In26–O214": 2.35, "In30–O271": 2.31, "In33–O242": 2.39, "In37–O271": 2.24, "Zn57–O271": 2.07, "O242–O271": 1.41}, "broken_bonds_angstrom": {"In26–O198": 3.33, "In33–O127": 3.19, "In37–O242": 3.2, "Zn57–O242": 2.92}}, {"eV_higher": 0.43, "net_spin_moment_mu_B": 1, "new_bonds_angstrom": {"In23–O127": 2.18, "In30–O271": 2.34, "In33–O271": 2.39, "O242–O271": 1.41}, "broken_bonds_angstrom": {"In33–O127": 3.21}}, {"eV_higher": 0.53, "net_spin_moment_mu_B": 1, "new_bonds_angstrom": {"In23–O127": 2.46, "In30–O271": 2.38, "In33–O271": 2.24, "O127–O271": 1.48}, "broken_bonds_angstrom": {"In33–O127": 2.93, "O97–Al187": 2.47, "Al165–O222": 2.69}}, {"eV_higher": 0.74, "net_spin_moment_mu_B": 1, "new_bonds_angstrom": {"In30–O271": 2.14, "In37–O64": 2.38, "O242–O271": 1.34}, "broken_bonds_angstrom": {"In30–O242": 2.69}}]}}, {"charge": "0", "formation_energy_eV": {"HSE06": 0.59, "HISS": 0.46, "r²SCAN": 0.45}, "in_HSE06": {"net_spin_moment_mu_B": 0, "atoms": [{"atom": "O271", "bonds_angstrom": {"O127": 1.448, "In4": 2.118, "In33": 2.186}, "bond_angles_degrees": [106.7, 120.6, 127.9], "iao_charge": -0.47}, {"atom": "In4", "bonds_angstrom": {"O198": 2.079, "O271": 2.118, "O87": 2.171, "O232": 2.207, "O227": 2.227, "O247": 2.243}, "iao_charge": 1.16, "iao_charge_in_the_clean_stack": 1.15}, {"atom": "O127", "bonds_angstrom": {"O271": 1.448, "Zn54": 1.941, "In23": 2.41}, "bond_angles_degrees": [93.9, 101.4, 126.6], "iao_charge": -0.55, "iao_charge_in_the_clean_stack": -0.99}, {"atom": "In33", "bonds_angstrom": {"O243": 2.106, "O247": 2.144, "O237": 2.16, "O271": 2.186, "O75": 2.285, "O67": 2.351}, "iao_charge": 1.15, "iao_charge_in_the_clean_stack": 1.14}], "new_bonds_angstrom": {"In4–O271": 2.12, "In23–O127": 2.41, "In33–O271": 2.19, "O127–O271": 1.45}, "broken_bonds_angstrom": {"In4–O127": 3.12, "In33–O127": 3.28}, "largest_move_of_a_host_atom_angstrom": {"within 5 Å": 1.21, "beyond": 0.15}, "included_correction_for_periodic_images_eV": 0.0, "near_atoms_angstrom": {"O271": [0.0, 0.0, 0.0], "O127": [0.89, 0.31, 1.1], "In4": [0.74, -0.2, -1.97], "In33": [-2.13, 0.48, -0.17], "Zn54": [0.38, 2.18, 1.16], "O247": [-1.49, -0.06, -2.15], "O237": [-1.62, 1.85, 1.42], "O242": [-0.36, -2.53, 1.32], "O232": [1.82, -2.0, -1.29], "In23": [2.98, -0.59, 0.27], "O227": [2.7, 0.64, -1.32], "Zn57": [1.18, -3.0, 0.31], "In30": [0.46, -1.46, 2.86], "O87": [0.65, 1.88, -2.58], "O75": [-2.87, -1.56, 0.53], "O140": [2.23, -1.99, 1.65], "O265": [-0.12, 3.45, -0.28], "O67": [-2.44, 2.56, -1.21], "O198": [1.13, -0.66, -3.96], "O243": [-4.2, 0.47, -0.54]}}, "change of HSE06's formation energy in a cell of twice the area, eV": 0.02, "higher_forms_without_the_electronic_search": {"HSE06": [{"eV_higher": 0.16, "net_spin_moment_mu_B": 0, "new_bonds_angstrom": {"In4–O271": 2.21, "In23–O127": 2.21, "In30–O127": 2.27, "In33–O271": 2.21, "Zn41–O127": 2.07, "Zn43–O104": 2.25, "O242–O271": 1.44}, "broken_bonds_angstrom": {"In4–O127": 4.04, "In23–O232": 2.87, "In33–O127": 4.22, "Zn41–O81": 3.3, "Zn41–O132": 2.86}}], "r²SCAN": [{"eV_higher": 0.05, "net_spin_moment_mu_B": 0, "new_bonds_angstrom": {"In4–O271": 2.21, "In23–O127": 2.23, "In30–O127": 2.26, "In33–O271": 2.22, "Zn41–O127": 2.06, "Zn43–O104": 2.19, "O242–O271": 1.47}, "broken_bonds_angstrom": {"In4–O127": 4.04, "In23–O232": 2.82, "In33–O127": 4.23, "Zn41–O81": 3.34, "Zn41–O132": 2.85}}, {"eV_higher": 0.26, "net_spin_moment_mu_B": 0, "new_bonds_angstrom": {"In4–O271": 2.24, "In23–O271": 2.46, "In30–O127": 2.39, "Zn54–O271": 1.96, "O127–O271": 1.49}, "broken_bonds_angstrom": {"In4–O127": 2.92, "Zn54–O127": 2.76}}, {"eV_higher": 0.85, "net_spin_moment_mu_B": 0, "new_bonds_angstrom": {"In23–O127": 2.11, "In30–O271": 2.3, "In33–O271": 2.26, "O242–O271": 1.52}, "broken_bonds_angstrom": {"In33–O127": 3.27}}, {"eV_higher": 0.89, "net_spin_moment_mu_B": 0, "new_bonds_angstrom": {"In23–O127": 2.14, "In33–O242": 2.42, "In37–O271": 2.13, "Zn57–O271": 1.98, "O242–O271": 1.46}, "broken_bonds_angstrom": {"In33–O127": 3.05, "In37–O242": 2.94, "Zn57–O242": 3.04}}, {"eV_higher": 0.95, "net_spin_moment_mu_B": 0, "new_bonds_angstrom": {"In23–O127": 2.13, "In33–O271": 2.09, "Zn54–O271": 2.05, "O237–O271": 1.5}, "broken_bonds_angstrom": {"In33–O127": 3.26, "In33–O237": 2.55, "Zn54–O237": 3.06}}]}}, {"charge": "−1", "formation_energy_eV": {"HSE06": 2.61, "HISS": 3.0, "r²SCAN": 1.25}, "in_HSE06": {"net_spin_moment_mu_B": 1, "atoms": [{"atom": "O271", "bonds_angstrom": {"Zn54": 2.02, "In4": 2.054, "In33": 2.1}, "bond_angles_degrees": [92.5, 105.7, 117.8], "iao_charge": -0.95}, {"atom": "O242", "bonds_angstrom": {"Zn57": 2.013, "In37": 2.219, "In30": 2.267}, "bond_angles_degrees": [98.8, 100.4, 157.7], "iao_charge": -0.57, "iao_charge_in_the_clean_stack": -1.01}, {"atom": "In4", "bonds_angstrom": {"O271": 2.054, "O198": 2.116, "O232": 2.172, "O87": 2.213, "O227": 2.29, "O247": 2.309}, "iao_charge": 1.14, "iao_charge_in_the_clean_stack": 1.15}, {"atom": "O127", "bonds_angstrom": {"Zn54": 1.91, "Zn41": 1.997, "In23": 2.208, "In30": 2.242}, "bond_angles_degrees": [95.6, 102.1, 104.6, 114.1, 120.0, 120.2], "iao_charge": -1.08, "iao_charge_in_the_clean_stack": -0.99}, {"atom": "In23", "bonds_angstrom": {"O227": 2.027, "O140": 2.089, "O258": 2.109, "O127": 2.208, "O95": 2.419}, "iao_charge": 1.17, "iao_charge_in_the_clean_stack": 1.18}, {"atom": "O232", "bonds_angstrom": {"Ga16": 1.816, "Zn57": 1.947, "In4": 2.172}, "bond_angles_degrees": [116.1, 118.7, 119.0], "iao_charge": -0.94, "iao_charge_in_the_clean_stack": -0.9}, {"atom": "In33", "bonds_angstrom": {"O271": 2.1, "O243": 2.109, "O247": 2.152, "O237": 2.195, "O75": 2.263, "O67": 2.395}, "iao_charge": 1.12, "iao_charge_in_the_clean_stack": 1.14}, {"atom": "Zn41", "bonds_angstrom": {"O248": 1.973, "O103": 1.993, "O127": 1.997, "O90": 2.019}, "bond_angles_degrees": [88.4, 90.2, 99.4, 114.9, 120.6, 138.6], "iao_charge": 1.52, "iao_charge_in_the_clean_stack": 1.53}], "new_bonds_angstrom": {"In4–O271": 2.05, "In23–O127": 2.21, "In30–O127": 2.24, "In33–O271": 2.1, "Zn41–O127": 2.0, "Zn43–O104": 2.24, "Zn54–O271": 2.02}, "broken_bonds_angstrom": {"In4–O127": 4.14, "In23–O232": 2.89, "In33–O127": 4.28, "Zn41–O81": 3.29, "Zn41–O132": 2.92, "Zn54–O248": 2.67}, "largest_move_of_a_host_atom_angstrom": {"within 5 Å": 2.34, "beyond": 0.38}, "hirshfeld_spins": {"O242": 0.81}, "hyperfine_couplings_MHz": [{"atom": "O242", "isotope": "O-17", "isotropic": -55.8, "principal_values": [-315.2, 72.5, 75.2]}, {"atom": "In37", "isotope": "In-115", "isotropic": -67.1, "principal_values": [-71.2, -65.2, -64.8]}, {"atom": "O271", "isotope": "O-17", "isotropic": -34.3, "principal_values": [-69.7, -16.8, -16.5]}, {"atom": "Zn57", "isotope": "Zn-67", "isotropic": -14.2, "principal_values": [-16.2, -13.9, -12.6]}], "localised_orbitals": [{"eV": 2.52, "spin": "down", "filling": 0.0, "share_on_the_near_atoms": 0.88, "largest_shares": {"O242": 0.73}}], "included_correction_for_periodic_images_eV": 0.03, "near_atoms_angstrom": {"O271": [-0.12, -0.01, -0.01], "Zn54": [0.23, 1.75, 0.91], "In4": [0.66, -0.27, -1.89], "In33": [-2.15, 0.42, -0.28], "O242": [-0.42, -2.26, 1.21], "O127": [1.43, 0.78, 2.04], "O247": [-1.6, -0.07, -2.31], "In23": [2.79, -0.25, 0.64], "O237": [-1.76, 1.83, 1.35], "O227": [2.64, 0.63, -1.18], "O232": [1.72, -2.08, -1.32], "In30": [0.55, -1.1, 2.9], "O87": [0.63, 1.84, -2.55], "Zn57": [1.25, -2.97, 0.34], "O75": [-2.93, -1.55, 0.5], "O265": [-0.11, 3.35, -0.23], "O140": [2.17, -1.92, 1.71], "O67": [-2.46, 2.59, -1.24], "In37": [-1.97, -3.45, 0.17], "O198": [1.08, -0.67, -3.93], "O243": [-4.24, 0.48, -0.56], "O248": [2.06, 3.51, 1.76], "Zn41": [2.12, 2.21, 3.24], "Ga16": [2.4, -3.07, -2.69], "O258": [4.3, 0.21, 2.04], "O95": [4.45, -2.0, 0.42], "O90": [0.58, 2.33, 4.54], "O103": [3.31, 1.75, 4.78]}}, "change of HSE06's formation energy in a cell of twice the area, eV": 0.14, "higher_forms_without_the_electronic_search": {"r²SCAN": [{"eV_higher": 0.27, "net_spin_moment_mu_B": 1, "new_bonds_angstrom": {"In4–O271": 2.06, "In23–O127": 2.25, "In30–O127": 2.26, "In33–O271": 2.11, "Zn54–O271": 2.01}, "broken_bonds_angstrom": {"In4–O127": 3.84, "In33–O127": 3.96, "Zn41–O81": 2.55}}, {"eV_higher": 0.53, "net_spin_moment_mu_B": 1, "new_bonds_angstrom": {"In4–O271": 2.06, "In23–O127": 2.29, "In33–O271": 2.1, "Zn41–O127": 2.03, "Zn54–O271": 1.96}, "broken_bonds_angstrom": {"In4–O127": 4.13, "In23–O232": 2.82, "In33–O127": 4.48, "Zn41–O81": 2.93, "Zn54–O248": 2.56}}]}}, {"charge": "−2", "formation_energy_eV": {"HSE06": 4.0, "HISS": 4.94, "r²SCAN": 1.91}, "in_HSE06": {"net_spin_moment_mu_B": 0, "atoms": [{"atom": "O271", "bonds_angstrom": {"Zn54": 1.967, "In4": 2.022, "In33": 2.072}, "bond_angles_degrees": [96.0, 107.8, 125.4], "iao_charge": -0.98}, {"atom": "In4", "bonds_angstrom": {"O271": 2.022, "O198": 2.117, "O232": 2.162, "O87": 2.219, "O227": 2.298, "O247": 2.325}, "iao_charge": 1.14, "iao_charge_in_the_clean_stack": 1.15}, {"atom": "O127", "bonds_angstrom": {"Zn54": 1.922, "Zn41": 1.982, "In23": 2.183, "In30": 2.296}, "bond_angles_degrees": [94.9, 100.3, 103.1, 115.5, 118.8, 123.4], "iao_charge": -1.08, "iao_charge_in_the_clean_stack": -0.99}, {"atom": "In23", "bonds_angstrom": {"O227": 2.033, "O140": 2.07, "O258": 2.108, "O127": 2.183, "O95": 2.494}, "iao_charge": 1.17, "iao_charge_in_the_clean_stack": 1.18}, {"atom": "O232", "bonds_angstrom": {"Ga16": 1.81, "Zn57": 1.977, "In4": 2.162}, "bond_angles_degrees": [116.2, 118.6, 119.7], "iao_charge": -0.93, "iao_charge_in_the_clean_stack": -0.9}, {"atom": "In33", "bonds_angstrom": {"O271": 2.072, "O243": 2.112, "O247": 2.17, "O237": 2.212, "O75": 2.277, "O67": 2.434}, "iao_charge": 1.13, "iao_charge_in_the_clean_stack": 1.14}, {"atom": "Zn41", "bonds_angstrom": {"O248": 1.979, "O127": 1.982, "O103": 1.992, "O90": 2.024}, "bond_angles_degrees": [88.2, 89.9, 99.7, 115.1, 120.2, 139.1], "iao_charge": 1.52, "iao_charge_in_the_clean_stack": 1.53}, {"atom": "O81", "bonds_angstrom": {"Ga1": 1.808, "Zn53": 1.924, "In10": 2.125}, "bond_angles_degrees": [94.5, 115.3, 119.5], "iao_charge": -0.96, "iao_charge_in_the_clean_stack": -1.0}], "new_bonds_angstrom": {"In4–O271": 2.02, "In23–O127": 2.18, "In30–O127": 2.3, "In31–O218": 2.39, "In33–O271": 2.07, "Zn41–O127": 1.98, "Zn43–O104": 2.26, "Zn54–O271": 1.97, "O134–Al171": 2.18}, "broken_bonds_angstrom": {"In4–O127": 4.17, "In23–O232": 2.93, "In33–O127": 4.23, "Zn41–O81": 3.31, "Zn41–O132": 2.9, "Zn54–O248": 2.58}, "largest_move_of_a_host_atom_angstrom": {"within 5 Å": 2.36, "beyond": 0.4}, "localised_orbitals": [{"eV": 0.41, "spin": "both", "filling": 1.0, "share_on_the_near_atoms": 0.63, "largest_shares": {"O271": 0.23, "O127": 0.18, "O78": 0.12, "O247": 0.09}}], "included_correction_for_periodic_images_eV": 0.15, "near_atoms_angstrom": {"O271": [-0.05, 0.17, -0.08], "In4": [0.69, -0.25, -1.91], "Zn54": [0.26, 1.82, 0.93], "In33": [-2.1, 0.4, -0.26], "O127": [1.4, 0.78, 2.07], "O242": [-0.34, -2.41, 1.36], "O247": [-1.59, -0.07, -2.32], "In23": [2.76, -0.18, 0.66], "O237": [-1.75, 1.85, 1.37], "O232": [1.71, -2.06, -1.34], "O227": [2.68, 0.65, -1.2], "In30": [0.5, -1.19, 2.84], "Zn57": [1.22, -2.93, 0.36], "O87": [0.66, 1.87, -2.59], "O75": [-2.89, -1.59, 0.5], "O140": [2.22, -1.89, 1.7], "O265": [-0.09, 3.4, -0.25], "O67": [-2.43, 2.61, -1.24], "O198": [1.08, -0.65, -3.96], "O243": [-4.19, 0.48, -0.56], "O248": [2.05, 3.48, 1.76], "Zn41": [2.11, 2.2, 3.26], "Ga16": [2.39, -3.06, -2.7], "O258": [4.3, 0.24, 2.03], "O95": [4.46, -1.99, 0.41], "O90": [0.58, 2.34, 4.57], "Ga1": [1.07, 5.03, 2.14], "Zn53": [1.58, -3.77, 4.44], "O103": [3.29, 1.72, 4.79], "O81": [1.82, 5.46, 3.73], "In10": [3.94, -5.44, 3.73]}}, "change of HSE06's formation energy in a cell of twice the area, eV": 0.17}], "agreement_of_the_functionals": {"formation_energies_of_one_sign": "3 of 5"}, "run_times": ["r²SCAN relaxation in our DFT code, 40 runs (270 to 271 atoms): 64 to 1,541 s each on 16 vCPUs (AMD EPYC, AMD EPYC 9755, Intel Xeon).", "search of the defect's forms with the learned potential PET-MAD, 2 runs (271 atoms): 655 s each on 16 vCPUs (AMD EPYC, Intel Xeon).", "r²SCAN single point with a search for lower states in our DFT code, 6 runs (270 to 271 atoms): 129 to 858 s each on 16 vCPUs (AMD EPYC, Intel Xeon).", "r²SCAN rough single points on the proposed forms in our DFT code, 8 runs (271 atoms): 99 to 198 s each on 16 vCPUs (AMD EPYC, Intel Xeon, Intel Xeon 6975P-C).", "relaxations with a learned potential, and not DFT, 8 runs (271 atoms): 8 to 20 s each on one shared H100.", "HSE06 relaxation in our DFT code, 2 runs (270 to 540 atoms): 25 to 32 s each on one H200.", "HSE06 single point with a search for lower states in our DFT code, 10 runs (270 to 271 atoms): 598 to 2,918 s each on 32 vCPUs (AMD EPYC, Intel Xeon).", "HSE06 relaxation in our DFT code, 5 runs (271 atoms): 533 to 1,445 s each on 16 vCPUs (AMD EPYC 9755, Intel Xeon).", "HSE06 relaxation in our DFT code, 2 runs (271 atoms): 807 to 906 s each on 32 vCPUs (AMD EPYC).", "HISS single point with a search for lower states in our DFT code, 6 runs (270 to 271 atoms): 773 to 1,456 s each on 32 vCPUs (AMD EPYC, Intel Xeon).", "TASK single point with a search for lower states in our DFT code, 6 runs (270 to 271 atoms): 136 to 421 s each on 16 vCPUs (AMD EPYC, Intel Xeon).", "HSE06 relaxation in our DFT code, 5 runs (541 atoms): 41 to 109 s each on one H100."]}